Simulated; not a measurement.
{"formula": "Sn2(PO4)2(SO4)", "space_group": "Cc", "property": "lattice thermal conductivity", "of": {"temperature_K": 300}, "method": {"name": "harmonic phonons by finite displacements in r²SCAN", "program": "Our DFT code for the forces and phonopy 4.13 for the interpolation, with our own scripts for the force constants and sums", "known_error": "In our tests of r²SCAN, 11 of 136 crystals with a measured structure had an imaginary mode, and in 7 crystals whose lowest mode was at 20i to 73i cm⁻¹, VASP's lay within 9 cm⁻¹ of it."}, "notes": ["The values leave out spin–orbit coupling.", "The remaining notes are on the crystal's structure and ground state.", "The gap in r²SCAN is typically 20 to 30% too narrow, by our tests."], "caution": "Some of these results are doubtful; see the notes after them.", "structure": {"cell": {"a": 14.86, "b": 8.634, "c": 8.947, "beta": 124.51}, "sites": [["Sn", "4a", 0, 0.241, 0], ["Sn", "4a", 0.2233, 0.2502, 0.6277], ["P", "4a", 0.1124, 0.0288, 0.814], ["P", "4a", 0.2564, 0.4072, 0.3255], ["S", "4a", 0.4624, 0.0892, 0.7977], ["O", "4a", 0.0638, 0.1364, 0.8843], ["O", "4a", 0.0187, 0.073, 0.1674], ["O", "4a", 0.0682, 0.347, 0.4408], ["O", "4a", 0.145, 0.344, 0.1747], ["O", "4a", 0.2026, 0.073, 0.4658], ["O", "4a", 0.1619, 0.1215, 0.7336], ["O", "4a", 0.279, 0.3818, 0.5137], ["O", "4a", 0.2587, 0.4166, 0.8063], ["O", "4a", 0.3455, 0.3271, 0.3159], ["O", "4a", 0.3793, 0.1628, 0.8155], ["O", "4a", 0.4602, 0.0797, 0.3162], ["O", "4a", 0.4387, 0.1157, 0.6158]], "relaxed_in": "r²SCAN", "starting_structure": "a calculated one from the Materials Project"}, "values": {"conductivity_W_per_m_K": null}, "ground_state": {"method": "r²SCAN", "program": "our DFT code", "energy_above_hull_meV_per_atom": 0, "magnetic_order": "none"}, "notes_on_the_results": {"notes": ["No conductivity was calculated, since the Boltzmann equation needs every phonon to be real.", "There are imaginary modes at 3 of the 6 wavevectors that were calculated. The lowest calculated mode is 46i cm⁻¹ at Γ. It has 96% of its kinetic energy on O. O moves furthest. So the crystal would distort at 0 K, unless zero-point motion prevents it. Heat can make such a structure stable, which harmonic phonons can't show.", "The remaining notes are on the crystal's structure and ground state.", "The crystal's relaxation moved far from the starting structure."]}, "run_times": {"this_property": ["Our DFT code, r²SCAN single point, 460 runs: from 13 s (34 atoms, 32 k-points) to 92 s (68 atoms, 16 k-points) on 16 vCPUs (Intel Xeon), summing to 4.6 h.", "Our DFT code, r²SCAN DFPT permittivity and Born charges with their ground state (34 atoms, 24 k-points, further k-points of its own for the field's response): 2.2 min on 4 vCPUs (Intel Xeon Platinum 8488C).", "phonopy, phonon spectrum and thermal properties from given force constants (34 atoms): 18 s on 4 vCPUs (AMD EPYC).", "phonopy, phonon density of states from given force constants (34 atoms): 8 s on 4 vCPUs (AMD EPYC).", "Together these used 73 vCPU-hours."]}}